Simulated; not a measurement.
{"material": "amorphous SiO₂/largely crystalline HfO₂ with an oxide layer of 75% Sc and 25% Gd", "family": "dipole layers between amorphous silica and largely crystalline hafnia", "design": {"dopant": "Sc", "codopant": "Gd", "share": 25}, "added_cations_1e14_per_cm2": {"Gd": 1.81, "Sc": 5.44}, "method": "Learned potentials made this structure. NEP89 quenched the two films, and PET-MAD relaxed them, and then, with every mass set to 25 u, melted the middle of the stack at 5000 K, held it at 3200 K for 4.5 ps, cooled it to 1400 K in 9 ps and then to 100 K, and relaxed it. r²SCAN in VASP at 420 eV (PAW, Γ point, dipole correction) then relaxed it for up to 12 steps, towards 0.12 eV/Å. Atoms tagged 0 stayed where the potentials put them, and those tagged 2 moved as one body. A threshold shift is the vacuum step of a blank, which is the same stack with a layer of HfO₂, less this stack's. The learned potential is poor for open 4f shells, so it melted Y in place of Gd, and only the DFT relaxation tells the two apart. There Gd is trivalent, with its 4f electrons held in the core, so their levels are left out of the gap. Our DFT code has no PAW file of Eu, Gd or Yb with 4f in the core, so VASP calculated these cells. The undoped ones are our DFT code's.", "check_against_measurements": "This method missed its check: for six elements, differences between mean shifts were 0.32 V off, where 0.25 was allowed and predicting no change gives 0.44. That supports a large change's direction, and not its size. The other quantities are unchecked. Measured with Gd alone, in other stacks: about −0.35 V from a cap of unknown dose, though +0.11 V without the gate's silicon overlayer (Caraveo-Frescas et al., Applied Physics Letters, 2012). Measured with Sc alone, in other stacks: −0.05 V for a whole film of its oxide, with fixed charge taken out (Adachi et al., ECS Transactions 11(4), 157, 2007).", "limits": "There is no silicon channel, gate metal or fixed charge, and the layer was put at the interface by hand. The potentials have no explicit long-range electrostatics. PET-MAD's energies favour large dipoles more than r²SCAN's do, so it probably exaggerates differences between layers. The slab's free faces can set its gap. The melt's height is fixed by an assumed volume for each oxide, which the added thickness mostly repeats.", "note": "This is one small glass. Its step scatters from glass to glass by 0.6 to 1.2 V, depending on the layer, so only the mean of many is a prediction. A state's shares are of its weight inside VASP's PAW spheres, and another division would give other shares.", "zero_of_the_shifts": "The blank only adds HfO₂ to HfO₂, which should shift nothing, yet its vacuum step lies 0.26 ± 0.05 V from that of the stack with no layer, for an unknown cause. So the zero of these shifts is unsure by about that much, and those from the blank were mostly more negative than the measured ones.", "threshold_shift_of_all_cells_V": {"mean": -0.302, "standard_error": 0.073, "cells": 128, "mean_from_the_stack_with_no_layer": -0.037}, "r2SCAN": {"vacuum_step_hafnia_less_silica_eV": -1.583, "slab_gap_eV": 4.137, "highest_filled_state_shares": {"O": 0.98, "Si": 0.0, "Hf": 0.01, "Gd": 0.0, "Sc": 0.01}, "lowest_empty_state_shares": {"O": 0.14, "Si": 0.0, "Hf": 0.82, "Gd": 0.0, "Sc": 0.04}, "threshold_shift_V": -0.106, "largest_force_left_eV_per_angstrom": 0.119, "dopants": {"Gd": {"effective_coordination_number": 5.06, "oxygen_bond_angstrom": 2.297, "share_of_its_oxygens_on_Si": 0.33, "share_of_its_oxygens_on_Hf": 0.56}, "Sc": {"effective_coordination_number": 5.21, "oxygen_bond_angstrom": 2.101, "share_of_its_oxygens_on_Si": 0.31, "share_of_its_oxygens_on_Hf": 0.72}}, "Si_O_Si_bridges": 42, "oxygens_on_one_Si": 12, "O_O_bonds": 0}, "structure_from_the_learned_potentials": {"cell_angstrom": [10.5, 10.5, 29.0], "elements": "O O O O O O O O O Si O O Si Si O Si Si Si O O O O O O O Si O O O O O Si O O O O O O O O O O Si Si Si O Si O O O Si O O O Si Si O O Si Si Si O Si O Si Si O O Si O Si Si O Hf O O O O O O O Hf Hf O O O Hf Hf O Hf O O O Hf Hf O Hf O O O Hf O O O O O O Hf O O O O Hf O O Hf O Hf Hf O O O O Hf O Hf O O O O O Hf O Hf Hf O Hf Hf O Hf O Hf O O Gd O Sc O O O O Sc Sc O O Gd Sc O O Sc Sc O O O", "tags": "10010001001010111010110111011000110111100011001000000010111011111011000022212112122111212112221111111212121121222111112212211211122222122122212211111111111111111111", "positions_angstrom": [[2.403, 2.73, 10.345], [7.977, 2.748, 7.041], [0.426, 9.484, 7.624], [9.203, 0.18, 17.381], [2.584, 2.646, 5.914], [4.185, 0.449, 6.375], [9.515, 9.741, 5.437], [1.694, 5.317, 10.129], [2.039, 4.202, 7.94], [7.746, 1.691, 8.237], [0.515, 9.315, 12.307], [6.371, 1.012, 7.78], [2.598, 1.27, 9.657], [0.568, 9.525, 5.997], [5.163, 4.29, 13.803], [5.412, 5.418, 9.8], [1.395, 3.896, 10.97], [9.56, 9.828, 8.411], [5.81, 9.077, 12.946], [1.297, 8.131, 5.5], [8.572, 5.962, 10.395], [4.089, 0.666, 9.865], [8.597, 4.931, 5.8], [6.519, 10.172, 10.486], [7.905, 2.336, 9.745], [4.29, 3.67, 15.06], [0.085, 3.268, 6.412], [6.953, 5.802, 12.634], [6.189, 6.81, 10.347], [8.351, 9.051, 7.656], [9.152, 0.88, 8.241], [5.559, 10.349, 7.033], [1.585, 4.159, 12.553], [8.268, 7.938, 12.073], [2.138, 6.81, 7.675], [1.537, 0.281, 10.399], [9.839, 9.318, 9.921], [8.251, 2.801, 12.268], [10.362, 3.321, 10.659], [9.245, 4.48, 8.384], [2.243, 1.184, 8.066], [7.773, 6.522, 7.751], [7.496, 6.712, 11.366], [4.48, 8.393, 12.359], [9.147, 3.828, 6.875], [1.614, 5.299, 5.617], [8.736, 2.19, 13.711], [8.038, 7.598, 5.414], [1.598, 0.23, 5.664], [6.657, 4.666, 9.011], [1.607, 3.85, 6.422], [4.051, 5.562, 8.934], [10.165, 6.702, 6.78], [6.602, 9.758, 5.893], [9.054, 2.405, 10.908], [1.216, 6.734, 6.34], [3.351, 2.358, 14.728], [4.478, 6.78, 12.794], [5.07, 9.836, 9.841], [2.69, 1.112, 6.497], [5.343, 5.385, 12.642], [8.601, 5.799, 15.67], [0.176, 10.212, 10.996], [4.335, 8.689, 10.757], [1.64, 9.214, 13.514], [8.066, 5.465, 8.931], [5.008, 4.695, 11.205], [9.576, 0.876, 11.297], [8.619, 6.443, 6.378], [5.19, 9.317, 8.265], [2.451, 5.576, 8.688], [8.099, 9.102, 6.044], [5.381, 4.015, 21.769], [3.911, 7.516, 23.156], [2.615, 2.269, 23.531], [3.875, 2.184, 19.724], [5.058, 9.265, 23.581], [6.577, 5.893, 19.914], [6.736, 4.031, 18.082], [7.91, 4.017, 21.579], [6.442, 0.621, 17.951], [6.497, 5.765, 22.059], [1.246, 2.269, 22.056], [1.369, 2.167, 19.776], [9.101, 3.824, 17.32], [9.223, 9.294, 19.644], [1.248, 9.267, 22.054], [10.49, 9.233, 18.158], [10.309, 2.265, 23.583], [2.779, 0.542, 19.387], [3.536, 9.232, 16.196], [2.616, 9.27, 23.528], [2.614, 5.772, 23.53], [3.911, 0.516, 23.158], [8.189, 3.866, 19.477], [9.122, 5.69, 19.279], [2.516, 3.905, 19.475], [5.394, 3.219, 16.163], [1.498, 10.456, 14.507], [0.996, 4.231, 18.135], [2.542, 0.81, 15.95], [2.661, 7.517, 21.571], [1.375, 9.248, 19.852], [5.056, 5.765, 23.581], [3.902, 9.298, 19.215], [7.865, 5.768, 23.535], [6.724, 2.274, 19.949], [7.361, 4.164, 16.122], [0.131, 4.018, 21.769], [6.774, 9.296, 19.997], [0.132, 7.518, 21.768], [10.309, 9.267, 23.581], [9.162, 7.517, 23.161], [0.663, 5.628, 15.562], [9.195, 2.139, 19.369], [5.462, 5.8, 18.173], [8.851, 8.528, 15.064], [7.874, 0.488, 19.386], [3.91, 4.015, 23.159], [7.911, 0.517, 21.577], [1.188, 7.493, 17.772], [7.867, 2.269, 23.536], [7.912, 7.516, 21.577], [10.16, 5.626, 17.385], [1.89, 5.81, 19.988], [6.498, 2.268, 22.061], [3.799, 6.933, 17.919], [8.347, 0.559, 13.711], [3.941, 0.913, 17.531], [2.66, 0.518, 21.573], [5.383, 0.518, 21.769], [9.163, 0.516, 23.16], [0.132, 0.517, 21.765], [1.246, 5.769, 22.055], [2.581, 7.622, 19.386], [5.057, 2.266, 23.586], [6.499, 9.267, 22.059], [5.066, 9.547, 17.465], [5.385, 7.516, 21.768], [9.161, 4.016, 23.163], [7.866, 9.27, 23.534], [7.922, 7.596, 19.474], [2.658, 4.018, 21.575], [10.308, 5.768, 23.584], [9.802, 6.927, 14.091], [1.256, 2.323, 16.216], [5.289, 2.405, 18.308], [9.075, 7.636, 17.644], [3.2, 4.835, 15.398], [7.784, 2.664, 14.94], [6.51, 9.309, 15.986], [1.383, 3.644, 14.536], [7.445, 7.501, 16.243], [3.147, 9.054, 12.995], [1.272, 7.837, 14.3], [2.587, 6.935, 15.934], [0.173, 2.295, 17.901], [6.122, 5.869, 16.269], [1.391, 0.279, 17.774], [8.147, 10.337, 15.624], [7.427, 9.811, 12.186], [4.143, 4.315, 18.443], [10.226, 2.666, 14.018], [6.409, 7.731, 18.044]]}, "structure_after_r2SCAN": {"cell_angstrom": [10.5, 10.5, 29.0], "elements": "O O O O O O O O O Si O O Si Si O Si Si Si O O O O O O O Si O O O O O Si O O O O O O O O O O Si Si Si O Si O O O Si O O O Si Si O O Si Si Si O Si O Si Si O O Si O Si Si O Hf O O O O O O O Hf Hf O O O Hf Hf O Hf O O O Hf Hf O Hf O O O Hf O O O O O O Hf O O O O Hf O O Hf O Hf Hf O O O O Hf O Hf O O O O O Hf O Hf Hf O Hf Hf O Hf O Hf O O Gd O Sc O O O O Sc Sc O O Gd Sc O O Sc Sc O O O", "tags": "10010001001010111010110111011000110111100011001000000010111011111011000022212112122111212112221111111212121121222111112212211211122222122122212211111111111111111111", "positions_angstrom": [[2.313, 2.756, 10.341], [7.977, 2.748, 7.041], [0.426, 9.484, 7.624], [8.673, 0.498, 17.259], [2.584, 2.646, 5.914], [4.185, 0.449, 6.375], [9.515, 9.741, 5.437], [1.654, 5.337, 10.107], [2.039, 4.202, 7.94], [7.746, 1.691, 8.237], [0.291, 9.347, 12.257], [6.371, 1.012, 7.78], [2.518, 1.291, 9.667], [0.568, 9.525, 5.997], [4.903, 4.379, 13.78], [5.397, 5.392, 9.777], [1.295, 3.926, 10.939], [9.56, 9.828, 8.411], [5.558, 9.055, 12.955], [1.297, 8.131, 5.5], [8.496, 5.987, 10.413], [4.003, 0.675, 9.878], [8.597, 4.931, 5.8], [6.392, 10.164, 10.527], [7.838, 2.351, 9.718], [3.861, 3.807, 14.932], [0.085, 3.268, 6.412], [6.785, 5.854, 12.63], [6.092, 6.82, 10.318], [8.351, 9.051, 7.656], [9.152, 0.88, 8.241], [5.559, 10.349, 7.033], [1.399, 4.203, 12.519], [8.098, 7.974, 12.058], [2.138, 6.81, 7.675], [1.409, 0.339, 10.395], [9.741, 9.353, 9.928], [8.05, 2.982, 12.161], [10.264, 3.364, 10.616], [9.245, 4.48, 8.384], [2.243, 1.184, 8.066], [7.773, 6.522, 7.751], [7.374, 6.725, 11.344], [4.247, 8.382, 12.308], [9.147, 3.828, 6.875], [1.614, 5.299, 5.617], [8.338, 2.403, 13.661], [8.038, 7.598, 5.414], [1.598, 0.23, 5.664], [6.657, 4.666, 9.011], [1.607, 3.85, 6.422], [4.051, 5.562, 8.934], [10.165, 6.702, 6.78], [6.602, 9.758, 5.893], [8.947, 2.477, 10.901], [1.216, 6.734, 6.34], [2.942, 2.496, 14.625], [4.272, 6.766, 12.662], [4.968, 9.839, 9.831], [2.69, 1.112, 6.497], [5.177, 5.411, 12.579], [8.072, 6.075, 15.554], [0.031, 10.297, 10.983], [4.167, 8.703, 10.71], [1.397, 9.332, 13.461], [8.066, 5.465, 8.931], [4.972, 4.648, 11.163], [9.454, 0.962, 11.335], [8.619, 6.443, 6.378], [5.19, 9.317, 8.265], [2.451, 5.576, 8.688], [8.099, 9.102, 6.044], [4.691, 4.287, 21.559], [3.222, 7.788, 22.946], [1.926, 2.54, 23.321], [3.212, 2.455, 19.551], [4.368, 9.537, 23.372], [5.939, 6.161, 19.745], [6.17, 4.331, 17.916], [7.221, 4.289, 21.369], [5.96, 0.904, 17.71], [5.808, 6.037, 21.85], [0.557, 2.54, 21.846], [0.724, 2.419, 19.571], [8.516, 4.08, 17.152], [8.568, 9.563, 19.466], [0.558, 9.539, 21.844], [9.885, 9.477, 18.0], [9.619, 2.537, 23.373], [2.152, 0.79, 19.212], [3.058, 9.449, 16.145], [1.927, 9.542, 23.319], [1.925, 6.043, 23.32], [3.221, 0.787, 22.949], [7.581, 4.145, 19.307], [8.483, 5.971, 19.087], [1.886, 4.162, 19.28], [4.913, 3.384, 16.088], [1.304, 10.712, 14.245], [0.374, 4.5, 17.971], [2.097, 1.002, 15.855], [1.972, 7.789, 21.362], [0.702, 9.504, 19.681], [4.366, 6.036, 23.372], [3.243, 9.548, 19.099], [7.176, 6.04, 23.325], [6.091, 2.542, 19.764], [6.814, 4.424, 15.959], [-0.559, 4.29, 21.56], [6.093, 9.587, 19.758], [-0.558, 7.79, 21.559], [9.62, 9.539, 23.372], [8.472, 7.789, 22.952], [0.174, 5.812, 15.466], [8.566, 2.422, 19.207], [4.878, 6.032, 18.003], [8.252, 8.867, 14.906], [7.293, 0.771, 19.212], [3.22, 4.286, 22.95], [7.222, 0.789, 21.367], [0.578, 7.74, 17.618], [7.178, 2.541, 23.326], [7.223, 7.788, 21.367], [9.568, 5.885, 17.214], [1.239, 6.065, 19.805], [5.809, 2.539, 21.852], [3.216, 7.158, 17.867], [7.912, 0.792, 13.652], [3.425, 1.123, 17.447], [1.971, 0.789, 21.363], [4.693, 0.789, 21.559], [8.474, 0.787, 22.95], [-0.557, 0.789, 21.555], [0.557, 6.04, 21.846], [1.934, 7.881, 19.226], [4.368, 2.538, 23.376], [5.809, 9.538, 21.849], [4.548, 9.788, 17.424], [4.695, 7.788, 21.558], [8.471, 4.288, 22.953], [7.177, 9.541, 23.324], [7.299, 7.873, 19.279], [1.969, 4.289, 21.365], [9.619, 6.039, 23.374], [9.324, 7.254, 13.992], [0.888, 2.563, 16.182], [4.693, 2.68, 18.161], [8.474, 7.932, 17.478], [2.782, 4.994, 15.222], [7.306, 2.898, 14.82], [5.902, 9.568, 15.876], [0.978, 3.852, 14.487], [6.844, 7.771, 16.029], [2.875, 8.938, 12.972], [0.83, 8.112, 14.37], [2.118, 7.074, 15.856], [-0.43, 2.545, 17.705], [5.538, 6.104, 16.093], [0.85, 0.432, 17.572], [7.486, 10.697, 15.592], [7.2, 9.844, 12.268], [3.54, 4.569, 18.275], [9.808, 2.843, 14.068], [5.813, 7.949, 17.864]]}, "run_times": ["melt and quench of 2 cells with the learned potential PET-MAD, 64 runs (164 atoms): 2,049 to 6,253 s each on 4 vCPUs (AMD EPYC, Intel Xeon).", "r²SCAN relaxation in VASP, 128 runs (164 atoms): 1,185 to 4,456 s each on 16 vCPUs (AMD EPYC, Intel Xeon).", "HSE06 single point in VASP, 4 runs (164 atoms): 1,251 to 1,996 s each on 16 vCPUs (AMD EPYC, Intel Xeon)."]}